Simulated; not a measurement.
{"formula": "Ti6ZnIn", "space_group": "P4/mmm", "property": "magnetic ground state among collinear orders", "method": {"name": "r²SCAN", "program": "dft", "known_error": "On metals with no moment on V to Ni or in an f shell in our tests, it told rightly whether a magnet has a net moment or is an antiferromagnet in 4 of 7, gave moments to 7 of 18 that have no magnetic order, and made weak magnets' moments several times too large. Its competing phases and elements may have used any of our builds. Put on one zero, their energies agreed within 0.13 meV per atom in nine of ten, but about one magnetic run in fifty ended in another state."}, "notes": ["The moments are spins alone, and a site's is that within a sphere whose radius is about 0.4 of its atom's shortest bond.", "A label such as Ti3 counts that element's sites, in the structure's order.", "r²SCAN can give a metal moments that are too large, or that the real one lacks, and can choose the wrong order."], "caution": "Some of these results are doubtful; see the notes after them.", "structure": {"cell": {"a": 4.115, "c": 8.097}, "sites": [["Ti", "1a", 0, 0, 0], ["Ti", "1b", 0, 0, 0.5], ["Ti", "4i", 0, 0.5, 0.2405], ["Zn", "1c", 0.5, 0.5, 0], ["In", "1d", 0.5, 0.5, 0.5]], "relaxed_in": "r²SCAN", "starting_structure": "a calculated one from the Alexandria database"}, "values": {"magnetic_order": "antiferromagnetic", "kind_of_order_is_decided_in_this_method": false, "net_moment_μB_per_formula_unit": 0.0, "site_moments_μB": {"Ti3": [0.68, -0.68]}, "list_of_orders": [{"order": "parallel spins (1.1 μB on Ti)", "energy_meV_per_magnetic_atom": 0}, {"order": "the ground state's order (spins opposed in all of the Ti3–Ti3 pairs at 2.93 Å and all at 3.94 Å)", "energy_meV_per_magnetic_atom": 11.2}, {"order": "spins opposed in none of the Ti3–Ti3 pairs at 2.93 Å, none of the Ti2–Ti3 pairs at 2.99 Å and all of the Ti3–Ti3 pairs at 3.94 Å (1.1 μB on only 5/6 of the Ti)", "energy_meV_per_magnetic_atom": 15.1}, {"order": "spins opposed in all of the Ti1–Ti3 pairs at 2.86 Å, none of the Ti3–Ti3 pairs at 2.93 Å, all of the Ti2–Ti3 pairs at 2.99 Å, none of the Ti3–Ti3 pairs at 3.94 Å and none of the Ti1–Ti2 pairs at 4.13 Å", "energy_meV_per_magnetic_atom": 41}]}, "ground_state": {"method": "r²SCAN", "program": "dft", "energy_above_hull_meV_per_atom": 24}, "notes_on_the_results": {"notes": ["By their coarse meshes of k-points, the list's energies can be several meV off.", "The magnetic order is undecided, since the lowest states are too close to rank with confidence. One of them has a net moment of 8.5 μB per formula unit, and the values are for another. Spins are opposed in all of the Ti3–Ti3 pairs at 2.91 Å and in all at 3.89 Å. The spins form alternating (101) layers, 1.8 Å apart.", "This is the lowest state found from 17 collinear starts. The list's distances and energies, per magnetic atom, are from rougher runs with fewer k-points, on the structure relaxed from parallel spins. With the two compared states relaxed and with the full k-points, this state lies 1.4 meV per magnetic atom below parallel spins. The list leaves out further states, from +21 up. The atoms that count as magnetic here are 2/3 of the Ti.", "This order ends lower than in the list, after a relaxation that strains the crystal by up to 1.9%."]}}